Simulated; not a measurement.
{"material": "amorphous SiO₂/largely crystalline HfO₂ with an oxide layer of 75% Sc and 25% In", "family": "dipole layers between amorphous silica and largely crystalline hafnia", "design": {"dopant": "Sc", "codopant": "In", "share": 25}, "added_cations_1e14_per_cm2": {"In": 1.81, "Sc": 5.44}, "method": "Learned potentials made this structure. NEP89 quenched the two films, and PET-MAD relaxed them, and then, with every mass set to 25 u, melted the middle of the stack at 5000 K, held it at 3200 K for 4.5 ps, cooled it to 1400 K in 9 ps and then to 100 K, and relaxed it. r²SCAN at 500 eV (PAW, Γ point, dipole correction) then relaxed it for up to 12 steps, towards 0.12 eV/Å. Atoms tagged 0 stayed where the potentials put them, and those tagged 2 moved as one body. The undoped stacks' and crystalline oxides' values were calculated beforehand in the DFT code, with the same PAW files. A threshold shift is the vacuum step of a blank, which is the same stack with a layer of HfO₂, less this stack's.", "check_against_measurements": "This method missed its check: for six elements, differences between mean shifts were 0.32 V off, where 0.25 was allowed and predicting no change gives 0.44. That supports a large change's direction, and not its size. The other quantities are unchecked. No measured shift was compared for In. Measured with Sc alone, in other stacks: −0.05 V for a whole film of its oxide, with fixed charge taken out (Adachi et al., ECS Transactions 11(4), 157, 2007).", "limits": "There is no silicon channel, gate metal or fixed charge, and the layer was put at the interface by hand. The potentials have no explicit long-range electrostatics. PET-MAD's energies favour large dipoles more than r²SCAN's do, so it probably exaggerates differences between layers. The slab's free faces can set its gap. The melt's height is fixed by an assumed volume for each oxide, which the added thickness mostly repeats.", "note": "This is one small glass. Its step scatters from glass to glass by 0.6 to 1.2 V, depending on the layer, so only the mean of many is a prediction. A state's shares are as the DFT code divides it among the atoms, and another division would give other shares.", "zero_of_the_shifts": "The blank only adds HfO₂ to HfO₂, which should shift nothing, yet its vacuum step lies 0.26 ± 0.05 V from that of the stack with no layer, for an unknown cause. So the zero of these shifts is unsure by about that much, and those from the blank were mostly more negative than the measured ones. This layer's mean shift is negative from the blank and positive from the stack with no layer, so the calculation doesn't show which way it moves a threshold.", "threshold_shift_of_all_cells_V": {"mean": -0.006, "standard_error": 0.071, "cells": 124, "mean_from_the_stack_with_no_layer": 0.261}, "r2SCAN": {"vacuum_step_hafnia_less_silica_eV": -1.104, "slab_gap_eV": 3.672, "highest_filled_state_shares": {"Si": 0.0, "O": 0.93, "Hf": 0.02, "Sc": 0.04, "In": 0.0}, "lowest_empty_state_shares": {"Si": 0.02, "O": 0.47, "Hf": 0.11, "Sc": 0.15, "In": 0.24}, "threshold_shift_V": -0.404, "largest_force_left_eV_per_angstrom": 0.06, "dopants": {"In": {"effective_coordination_number": 5.36, "oxygen_bond_angstrom": 2.166, "share_of_its_oxygens_on_Si": 0.27, "share_of_its_oxygens_on_Hf": 0.64}, "Sc": {"effective_coordination_number": 4.52, "oxygen_bond_angstrom": 2.063, "share_of_its_oxygens_on_Si": 0.61, "share_of_its_oxygens_on_Hf": 0.43}}, "Si_O_Si_bridges": 41, "oxygens_on_one_Si": 14, "O_O_bonds": 0}, "structure_from_the_learned_potentials": {"cell_angstrom": [10.5, 10.5, 29.0], "elements": "Si O O O O O O Si O Si O O Si O Si Si O O O O O O O Si O Si Si Si O Si O O Si O Si O O O Si Si O O O O O O Si Si O O O O O O Si Si O O O O O Si Si O O O O Si O Si O Si O Hf Hf O Hf Hf Hf O O Hf Hf O O Hf Hf O Hf O O O O O O O Hf O Hf Hf O O O Hf O O O O O O Hf O O Hf O O O Hf O O O Hf O O O Hf O Hf O O O O O O O Hf Hf O Hf Hf O O O O O O Sc O O In Sc O O In O Sc O O O O O Sc Sc Sc", "tags": "00010101010100010110011010101001110000010110100111100011001011001011111012222121222122121121212221111221221122111111122222211221112121211221211111111111111111111111", "positions_angstrom": [[4.192, 7.309, 6.467], [10.113, 2.678, 7.143], [5.676, 0.878, 5.345], [6.118, 3.235, 10.478], [7.445, 2.252, 6.85], [2.262, 7.995, 10.538], [2.158, 2.069, 6.621], [3.55, 8.389, 11.429], [2.629, 6.923, 6.239], [7.984, 2.739, 14.831], [1.363, 6.406, 8.567], [0.763, 1.599, 19.345], [7.486, 5.762, 8.801], [6.693, 7.176, 8.688], [5.198, 10.013, 6.164], [7.936, 0.405, 9.914], [8.448, 8.192, 6.6], [7.415, 5.336, 10.361], [8.804, 6.294, 13.288], [10.499, 6.681, 6.2], [5.989, 3.708, 5.477], [3.746, 2.462, 10.579], [0.149, 6.464, 11.145], [3.377, 1.341, 7.417], [0.063, 0.059, 14.013], [1.363, 6.176, 6.939], [0.724, 9.095, 14.347], [5.959, 2.256, 6.227], [3.547, 9.845, 12.146], [1.162, 3.162, 7.303], [6.44, 9.789, 7.185], [5.148, 4.975, 12.098], [7.835, 5.988, 14.586], [8.683, 0.36, 11.324], [8.837, 1.728, 7.447], [5.156, 6.067, 6.107], [8.263, 9.516, 9.003], [6.666, 4.734, 7.847], [5.213, 7.354, 9.305], [3.584, 5.504, 12.268], [4.788, 8.552, 5.56], [5.398, 9.782, 14.014], [4.93, 5.791, 9.78], [4.737, 2.256, 7.327], [6.27, 0.738, 10.086], [1.644, 3.34, 8.858], [6.424, 5.077, 6.253], [4.429, 0.267, 13.202], [9.809, 7.012, 17.895], [5.175, 1.476, 12.369], [7.9, 4.374, 14.996], [8.926, 6.031, 8.118], [8.643, 1.626, 9.055], [3.774, 10.405, 6.833], [5.286, 1.884, 10.759], [5.894, 4.809, 10.672], [4.245, 7.67, 8.064], [7.83, 5.786, 5.752], [4.912, 8.34, 10.535], [1.404, 4.589, 6.616], [2.908, 1.8, 17.683], [10.355, 6.598, 12.795], [8.938, 6.659, 6.607], [8.978, 0.225, 6.835], [8.958, 2.281, 13.651], [2.813, 1.052, 8.914], [6.226, 6.254, 14.397], [2.22, 2.183, 9.951], [1.134, 1.803, 11.072], [1.522, 6.537, 10.231], [3.689, 7.183, 12.611], [8.029, 9.513, 7.393], [2.456, 9.724, 18.024], [9.607, 1.546, 23.229], [4.359, 9.38, 22.128], [0.861, 7.941, 23.652], [6.108, 1.545, 23.229], [1.029, 3.057, 17.694], [9.607, 6.796, 23.228], [4.339, 9.648, 19.908], [2.609, 8.263, 21.835], [7.857, 9.383, 22.131], [2.609, 6.793, 23.225], [4.439, 4.358, 19.936], [0.855, 5.5, 23.594], [0.858, 4.129, 22.126], [9.668, 5.631, 19.463], [7.853, 5.502, 23.601], [2.58, 0.608, 19.511], [0.262, 8.855, 15.89], [7.859, 2.695, 23.655], [0.218, 8.154, 13.146], [6.109, 3.015, 21.839], [0.83, 9.591, 19.997], [7.86, 7.944, 23.655], [4.358, 7.941, 23.654], [7.857, 4.132, 22.129], [9.545, 9.636, 17.988], [7.986, 8.029, 17.477], [6.174, 0.441, 19.495], [0.689, 1.226, 16.6], [2.608, 3.013, 21.834], [4.356, 2.692, 23.653], [4.297, 8.42, 18.252], [7.853, 0.253, 23.604], [9.596, 0.294, 21.644], [7.818, 4.382, 19.918], [7.79, 9.666, 16.024], [0.861, 2.691, 23.653], [2.604, 0.289, 21.643], [2.579, 5.753, 19.537], [8.467, 2.131, 16.314], [0.845, 6.909, 19.83], [4.397, 3.106, 18.239], [7.849, 9.767, 20.096], [4.354, 9.437, 16.319], [6.442, 2.144, 14.741], [0.859, 9.379, 22.127], [9.607, 8.267, 21.84], [6.104, 0.292, 21.643], [0.855, 0.25, 23.596], [4.358, 4.13, 22.126], [2.605, 5.538, 21.642], [8.045, 1.658, 19.322], [1.086, 3.828, 15.937], [6.108, 6.793, 23.228], [6.102, 5.542, 21.642], [6.129, 5.82, 19.508], [4.382, 3.712, 15.991], [0.867, 4.418, 19.964], [4.359, 0.25, 23.599], [9.634, 4.026, 18.05], [6.109, 8.266, 21.84], [6.016, 1.738, 17.73], [9.596, 5.542, 21.642], [7.81, 3.152, 18.068], [9.6, 0.335, 19.609], [9.608, 3.017, 21.84], [2.608, 1.544, 23.226], [0.824, 8.283, 18.323], [4.358, 5.499, 23.598], [5.848, 7.072, 17.564], [7.803, 6.908, 19.304], [2.672, 4.328, 18.085], [4.374, 1.664, 19.726], [3.628, 1.205, 14.334], [2.091, 5.149, 15.045], [0.877, 5.738, 13.656], [6.158, 4.428, 17.893], [5.327, 5.592, 16.154], [9.628, 0.158, 16.013], [6.207, 9.548, 18.06], [2.564, 7.217, 18.008], [2.536, 0.305, 16.109], [3.258, 4.479, 13.482], [10.072, 1.236, 12.369], [3.56, 6.551, 15.525], [4.407, 6.912, 19.711], [2.554, 5.465, 10.995], [8.186, 6.838, 15.914], [2.354, 9.214, 14.508], [6.121, 0.114, 16.104], [4.118, 8.194, 14.663], [4.66, 2.991, 14.203]]}, "structure_after_r2SCAN": {"cell_angstrom": [10.5, 10.5, 29.0], "elements": "Si O O O O O O Si O Si O O Si O Si Si O O O O O O O Si O Si Si Si O Si O O Si O Si O O O Si Si O O O O O O Si Si O O O O O O Si Si O O O O O Si Si O O O O Si O Si O Si O Hf Hf O Hf Hf Hf O O Hf Hf O O Hf Hf O Hf O O O O O O O Hf O Hf Hf O O O Hf O O O O O O Hf O O Hf O O O Hf O O O Hf O O O Hf O Hf O O O O O O O Hf Hf O Hf Hf O O O O O O Sc O O In Sc O O In O Sc O O O O O Sc Sc Sc", "tags": "00010101010100010110011010101001110000010110100111100011001011001011111012222121222122121121212221111221221122111111122222211221112121211221211111111111111111111111", "positions_angstrom": [[4.192, 7.309, 6.467], [10.113, 2.678, 7.143], [5.676, 0.878, 5.345], [6.197, 3.272, 10.398], [7.445, 2.252, 6.85], [2.287, 8.048, 10.438], [2.158, 2.069, 6.621], [3.568, 8.463, 11.314], [2.629, 6.923, 6.239], [7.988, 2.915, 14.526], [1.363, 6.406, 8.567], [0.906, 1.776, 19.108], [7.486, 5.762, 8.801], [6.693, 7.176, 8.688], [5.198, 10.013, 6.164], [7.925, 0.402, 9.892], [8.448, 8.192, 6.6], [7.436, 5.377, 10.373], [8.83, 6.461, 13.049], [10.499, 6.681, 6.2], [5.989, 3.708, 5.477], [3.808, 2.585, 10.428], [0.177, 6.534, 11.061], [3.377, 1.341, 7.417], [0.205, 0.226, 13.84], [1.363, 6.176, 6.939], [0.843, 9.231, 14.131], [5.959, 2.256, 6.227], [3.547, 9.946, 11.958], [1.162, 3.162, 7.303], [6.44, 9.789, 7.185], [5.144, 4.906, 12.104], [7.831, 6.2, 14.304], [8.643, 0.362, 11.31], [8.837, 1.728, 7.447], [5.156, 6.067, 6.107], [8.263, 9.516, 9.003], [6.666, 4.734, 7.847], [5.213, 7.354, 9.305], [3.585, 5.563, 12.183], [4.788, 8.552, 5.56], [5.483, 9.884, 13.745], [4.937, 5.819, 9.84], [4.737, 2.256, 7.327], [6.262, 0.762, 9.956], [1.644, 3.34, 8.858], [6.424, 5.077, 6.253], [4.448, 0.346, 13.01], [9.894, 7.184, 17.561], [5.184, 1.558, 12.198], [7.747, 4.554, 14.651], [8.926, 6.031, 8.118], [8.643, 1.626, 9.055], [3.774, 10.405, 6.833], [5.322, 1.942, 10.608], [5.931, 4.822, 10.68], [4.245, 7.67, 8.064], [7.83, 5.786, 5.752], [4.955, 8.411, 10.471], [1.404, 4.589, 6.616], [2.992, 1.988, 17.378], [10.396, 6.774, 12.68], [8.938, 6.659, 6.607], [8.978, 0.225, 6.835], [8.996, 2.511, 13.357], [2.813, 1.052, 8.914], [6.251, 6.606, 14.11], [2.268, 2.223, 9.919], [1.219, 1.843, 11.059], [1.546, 6.586, 10.183], [3.74, 7.237, 12.468], [8.029, 9.513, 7.393], [2.574, 9.9, 17.683], [9.731, 1.705, 22.865], [4.483, 9.538, 21.764], [0.984, 8.099, 23.289], [6.232, 1.703, 22.866], [1.128, 3.252, 17.496], [9.731, 6.954, 22.864], [4.452, 9.813, 19.561], [2.733, 8.422, 21.472], [7.981, 9.541, 21.768], [2.733, 6.951, 22.861], [4.549, 4.521, 19.573], [0.979, 5.659, 23.231], [0.982, 4.288, 21.763], [9.761, 5.818, 19.109], [7.977, 5.661, 23.238], [2.716, 0.772, 19.186], [0.404, 8.999, 15.679], [7.983, 2.853, 23.291], [0.228, 8.355, 12.931], [6.232, 3.174, 21.476], [0.94, 9.742, 19.632], [7.983, 8.103, 23.292], [4.482, 8.1, 23.29], [7.981, 4.291, 21.766], [9.601, 9.795, 17.663], [8.06, 8.214, 17.185], [6.315, 0.605, 19.147], [0.713, 1.363, 16.46], [2.732, 3.171, 21.471], [4.48, 2.85, 23.29], [4.41, 8.577, 17.926], [7.977, 0.412, 23.24], [9.72, 0.452, 21.28], [7.916, 4.539, 19.576], [7.885, 9.823, 15.687], [0.985, 2.85, 23.289], [2.728, 0.447, 21.279], [2.693, 5.936, 19.177], [8.542, 2.336, 15.981], [0.946, 7.055, 19.464], [4.511, 3.258, 17.894], [7.979, 9.929, 19.742], [4.485, 9.549, 16.029], [6.494, 2.23, 14.446], [0.983, 9.538, 21.763], [9.731, 8.426, 21.476], [6.227, 0.451, 21.28], [0.979, 0.409, 23.233], [4.482, 4.289, 21.763], [2.729, 5.697, 21.278], [8.183, 1.815, 18.963], [1.121, 3.874, 15.679], [6.232, 6.951, 22.865], [6.226, 5.7, 21.278], [6.235, 5.984, 19.172], [4.524, 3.825, 15.707], [1.005, 4.553, 19.556], [4.483, 0.408, 23.236], [9.718, 4.218, 17.723], [6.233, 8.424, 21.476], [6.128, 1.898, 17.402], [9.72, 5.701, 21.279], [7.916, 3.324, 17.744], [9.742, 0.508, 19.261], [9.732, 3.176, 21.476], [2.732, 1.702, 22.863], [0.92, 8.455, 17.951], [4.482, 5.658, 23.234], [5.964, 7.229, 17.261], [7.917, 7.072, 19.005], [2.799, 4.554, 17.678], [4.5, 1.827, 19.392], [3.678, 1.304, 14.138], [2.127, 5.295, 14.976], [0.908, 6.011, 13.635], [6.277, 4.593, 17.559], [5.471, 5.711, 15.85], [9.699, 0.34, 15.751], [6.337, 9.703, 17.735], [2.665, 7.399, 17.671], [2.559, 0.474, 15.828], [3.184, 4.559, 13.375], [10.088, 1.337, 12.209], [3.686, 6.642, 15.314], [4.512, 7.075, 19.384], [2.563, 5.501, 10.921], [8.242, 6.956, 15.658], [2.469, 9.305, 14.265], [6.208, 0.267, 15.764], [4.286, 8.261, 14.446], [4.691, 3.114, 13.918]]}, "run_times": ["melt and quench of 2 cells with the learned potential PET-MAD, 64 runs (164 atoms): 2,433 to 5,319 s each on 4 vCPUs (AMD EPYC, Intel Xeon).", "r²SCAN relaxation, 126 runs (164 atoms): 102 to 1,076 s each on 16 vCPUs (AMD EPYC, Intel Xeon).", "HSE06 single point, 4 runs (164 atoms): 652 to 1,494 s each on 16 vCPUs (AMD EPYC, Intel Xeon)."]}